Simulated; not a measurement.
{"formula": "Hf2CuAl3", "space_group": "R-3m", "property": "phonon-limited electrical resistivity", "method": {"name": "An attempt at harmonic phonons and their coupling to each spin's electrons by linear response in PBEsol, without spin–orbit coupling", "program": "dft", "known_error": "It leaves out magnons and disorder of the spins, and in our tests it gave 0.24 to 0.79 times the measured resistivities of seven magnets that are ordered at 300 K, and Fe's current a polarisation of 21%, against 77% measured in a film (arXiv:2412.20531)."}, "notes": ["It's in PBEsol since we don't run r²SCAN's linear response on magnets."], "caution": "The crystal's structure or ground state is in some doubt; see the notes after the results.", "structure": {"cell": {"a": 5.243, "c": 12.404}, "sites": [["Hf", "6c", 0, 0, 0.3752], ["Cu", "3a", 0, 0, 0], ["Al", "9d", 0.5, 0, 0.5]], "relaxed_in": "r²SCAN", "starting_structure": "a calculated one from the Materials Project"}, "values": {"resistivity_300K_microohm_cm": null}, "ground_state": {"method": "r²SCAN", "program": "dft", "energy_above_hull_meV_per_atom": 0, "magnetic_order": "ferromagnetic", "kind_of_order_is_decided_in_this_method": false}, "notes_on_the_results": {"notes": ["No value is given. PBEsol loses its moments, so the response would be of another state than the ground state's. Either state may be the real one.", "The remaining notes are on the crystal's structure and ground state.", "The magnetic order is undecided, since the lowest states are too close to rank with confidence. DFT often gives a metal weak moments that the real one lacks, so this one's may not be real."]}, "run_times": {"this_property": ["PBEsol single point, 3 runs (6 atoms): from 5 s (98 k-points, spin-polarised) to 19 s (1,024 k-points, spin-polarised) on 4 vCPUs (Intel Xeon), summing to 38 s.", "PBEsol relaxation (6 atoms, 432 k-points, 5 steps): 11 s on 4 vCPUs (Intel Xeon).", "Together these used 3.3 vCPU-minutes."]}}